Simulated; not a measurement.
{"subject": "A step of wet etching: the Si–Ge bond of Si(OSiH₃)₃–GeH₃, attacked in water by F⁻, with 3 further water molecules", "context": "The cluster is a free molecule that stands for one site of SiGe under its native oxide, with no lattice to hold it. The etchant is met in ammonium fluoride and buffered HF. Clusters and etchants are crossed systematically, so this needn't be a workable etch, and one step's rate isn't a film's etch rate.", "cluster_smiles": "[SiH3]O[Si:1](O[SiH3])(O[SiH3])[GeH3:2]", "etchant_smiles": "[F-:3]", "numbered_atoms": "1 is the centre, 2 leaves it, and 3 or an atom like it attacks. Protons on N, O, S and halogens are free to move, so the names are of the starting forms.", "total_charge": -1, "method": {"search": "A learned potential (OrbMol-v2), with a correction for the solvent that we fitted to DFT, searched at random for the complexes, intermediates and saddles, with protons passing directly or by way of the other molecules. It kept only paths on which the named etchant breaks the named bond, though a water may bind the centre too, and which leave the cluster's other bonds whole. So an attack by another of the molecules, on another bond or on a capping group may be faster. Most of that search ran on a quicker network that we taught to copy the potential, which then refined the lowest. All structures are closed shells, so no path by way of radicals, or of the solid's own electrons and holes, was searched.", "structures_and_vibrations": "B3LYP-D4 in PySCF, in a C-PCM continuum of water with SMD's radii (but at least 2 Å for metals), then converged the lowest candidates, followed each saddle downhill to both its ends by relaxations in short steps, and gave the vibrations, by differences of its forces. Its basis is def2-SVP on H to F, and def2-TZVP on heavier atoms without the main groups' f functions, with diffuse functions on N, chalcogens and halogens. Every structure, vibration and energy here is from DFT or beyond. ", "energies": "Final energies are single points by PySCF, in the def2-TZVPD basis with density fitting, in SMD's continuum of water at 25 °C, with SMD18's radii for Br and I and at least 2 Å for each metal. Elements past Kr have def2's scalar-relativistic core potentials, and there is no other relativity, no spin–orbit coupling and no counterpoise correction. The second continuum is C-PCM, with 1.2 times the van der Waals radii (1.32 Å for H, and at least 2.4 Å for metals) and no surface tensions. The values in a vacuum are on the same structures. There most ions with two or more negative charges don't bind their last electrons, which only the basis holds in. CCSD(T) is a composite estimate of its basis limit in a vacuum, with ωB97M-V's solvation energy added: Hartree–Fock in quadruple zeta, MP2's correlation extrapolated from triple and quadruple zeta (both by PySCF), and Psi4's DLPNO-CCSD(T) less its local MP2 in triple zeta, with its normal cut-offs, but for a tight one on pairs and looser ones on triples. The bases are jun-cc-pV(n+d)Z for H, B to F and Al to Cl, cc-pwCVnZ for the d block, and aug-cc-pwCVnZ less its highest diffuse shell for the heavier p block, with core potentials from Cu on. The d block's outer cores and the heavier p block's d shells are correlated, and other cores are frozen. On 14 small reactions of ours, the local approximation was 0.014 eV (0.6% of their mean size) from canonical CCSD(T) on average, and at most 0.04 eV (3%), and bound every complex a little too weakly.", "charges_and_bond_orders": "Charges, Wiberg's bond orders (both in intrinsic atomic orbitals) and frontier levels are ωB97M-V's in SMD. Atoms are numbered by their lines in that point's own structure, and angles are in degrees.", "free_energies": "A free energy adds to each method's energy the zero-point and thermal terms of a rigid rotor and harmonic oscillator, with Grimme's free-rotor entropy for soft modes, at 1 mol/L. Each state is the lowest arrangement that was found for it, with no symmetry number or entropy of conformers, so values are for one bond. Changes of conformer and of hydrogen bonds, the moves of protons away from an intermediate's centre or within the reactants' and products' complexes, and a metal's uptake of water are all taken to be fast.", "barriers_and_rates": "The barrier is the largest rise in free energy along the path, from the separate reactants, their complex, or any intermediate that is reached before that rise's top. B3LYP-D4, with estimated thermal terms, judges which minima off the path are so reached. But where such a minimum seemed deep enough to raise the barrier, and its way in lay within about 30 kJ/mol of that top, ωB97M-V at 25 °C settles it for all methods. Every method's barrier is along the path that is lowest by ωB97M-V, which needn't be its own lowest. Rates are Eyring's, with no tunnelling or recrossing. The continuum is that of pure water at 25 °C at every temperature, which is a rough stand-in for a hot or concentrated bath, and its own entropy is counted in the energy. Bringing molecules together costs a gas's entropy here, so a barrier from the separate reactants probably grows too fast with temperature, by roughly 15 kJ/mol in 100 K, and these rates give no reliable activation energy."}, "known_errors": "These calculations missed their check against measurements, in every method. On 31 measured rates of molecules in water, ωB97M-V's barriers are 13 kJ/mol (17%) off on average, which is over a hundredfold in rate. It orders 49 of 53 clearly different pairs of molecules' rates rightly, but its differences are about as far off as the measured ones are large. Against 19 etch rates of Si, Ge and their compounds, each taken as one site's barrier, it's 27 kJ/mol (30%) off, and orders only 16 of 21 clear pairs rightly, so it doesn't predict selectivities. Its 22 activation energies are 30 kJ/mol (51%) too low on average. No molecule tested an oxidation, fluoride's attack on Si, or any bond of Si or Ge but Si–O, and nothing tested HfO₂, ZrO₂, a low-k film or any III–V compound but AlN. For bonds of Ge, ωB97M-V rightly makes SiGe slower than Si in TMAH, but with a barrier 40 kJ/mol (46%) too high. That of Ge in H₂O₂ is 57 (83%) too high, which wrongly makes it slower than Si there, though it really etches far faster. In our own tests, three new searches in place of the one, with an earlier and less thorough way of following them up, moved 102 barriers by 4 kJ/mol (6%) on average, 13 of them by over 10, and by at most 26. Converging and vibrating the structures again in a triple-zeta basis on every atom moved 21 smaller cases' barriers by 1.2 kJ/mol (1.4%) on average, and by at most 4. The forces leave out the grid's response. Adding it, on a finer grid, moved 34 structures' free energies by 0.3 kJ/mol on average (0.4% of a typical barrier), and by at most 3.", "separate_reactants": {"about": "The zero of every level is the cluster alone at 1 mol/L, and the etchant together with its waters at 1 mol/L, each in the continuum.", "cluster": {"centre": "Si3", "centre's_charge": 1.56, "centre's_neighbours": [{"atoms": "Si3–Ge4", "group": "GeH₃, which leaves", "length_ang": 2.369, "bond_order": 0.91, "charge": 0.18}, {"atoms": "Si3–O2", "group": "O(Si)", "length_ang": 1.633, "bond_order": 0.73, "charge": -1.01, "hydrogen_bonds_accepted": 0, "angle_from_the_leaving_atom": 110}, {"atoms": "Si3–O5", "group": "O(Si)", "length_ang": 1.633, "bond_order": 0.73, "charge": -1.01, "hydrogen_bonds_accepted": 0, "angle_from_the_leaving_atom": 110}, {"atoms": "Si3–O7", "group": "O(Si)", "length_ang": 1.633, "bond_order": 0.73, "charge": -1.01, "hydrogen_bonds_accepted": 0, "angle_from_the_leaving_atom": 110}], "highest_filled_eV": -10.067, "lowest_empty_eV": 0.827, "imaginary_modes_counted_as_real_per_cm": ["12i"]}, "etchant_with_its_waters": {"molecules": "F⁻ + 3 H₂O", "highest_filled_eV": -11.043, "imaginary_modes_counted_as_real_per_cm": ["44i"]}}, "mechanism": "associative: the centre takes a new group, and the bond breaks afterwards", "lowest_path_found": [{"point": "the reactants' complex", "molecules": "GeSi₄H₁₂O₃ + F⁻ + 3 H₂O", "free_energy_at_25_C_kJ_per_mol": {"ωB97M-V": 42.7, "PBE0-D3(BJ)": 43.1, "r²SCAN-D4": 40.3, "LC-ωPBE-D3(BJ)": 44.9, "ωB97M-V in C-PCM": 50.9}, "energy_without_thermal_terms_by_ωB97M-V_kJ_per_mol": -31.8, "centre": "Si3", "centre's_charge": 1.54, "centre's_neighbours": [{"atoms": "Si3–Ge8", "group": "GeH₃, which leaves", "length_ang": 2.372, "bond_order": 0.91, "charge": 0.18}, {"atoms": "Si3–O2", "group": "O(Si)", "length_ang": 1.642, "bond_order": 0.71, "charge": -1.0, "hydrogen_bonds_accepted": 1, "angle_from_the_leaving_atom": 112}, {"atoms": "Si3–O4", "group": "O(Si)", "length_ang": 1.629, "bond_order": 0.74, "charge": -1.0, "hydrogen_bonds_accepted": 0, "angle_from_the_leaving_atom": 110}, {"atoms": "Si3–O6", "group": "O(Si)", "length_ang": 1.64, "bond_order": 0.72, "charge": -1.0, "hydrogen_bonds_accepted": 1, "angle_from_the_leaving_atom": 111}]}, {"point": "saddle 1", "what": "Between the two ends of its descents, Si3–F9 forms.", "unstable_mode_per_cm": "81i", "that_mode_mostly_changes": ["Si3–F9"], "free_energy_at_25_C_kJ_per_mol": {"ωB97M-V": 38.9, "PBE0-D3(BJ)": 49.1, "r²SCAN-D4": 37.2, "LC-ωPBE-D3(BJ)": 50.2, "ωB97M-V in C-PCM": 37.5}, "energy_without_thermal_terms_by_ωB97M-V_kJ_per_mol": -40.3, "note": "By ωB97M-V, with the thermal terms, it lies under a neighbouring minimum, and so is no barrier from that side.", "centre": "Si3", "centre's_charge": 1.54, "centre's_neighbours": [{"atoms": "Si3–Ge8", "group": "GeH₃, which leaves", "length_ang": 2.369, "bond_order": 0.89, "charge": 0.17}, {"atoms": "Si3–O2", "group": "O(Si)", "length_ang": 1.648, "bond_order": 0.72, "charge": -1.0, "hydrogen_bonds_accepted": 0, "angle_from_the_leaving_atom": 120}, {"atoms": "Si3–O4", "group": "O(Si)", "length_ang": 1.686, "bond_order": 0.64, "charge": -1.03, "hydrogen_bonds_accepted": 0, "angle_from_the_leaving_atom": 101}, {"atoms": "Si3–O6", "group": "O(Si)", "length_ang": 1.651, "bond_order": 0.7, "charge": -1.01, "hydrogen_bonds_accepted": 0, "angle_from_the_leaving_atom": 117}, {"atoms": "Si3–F9", "group": "F", "length_ang": 2.284, "bond_order": 0.17, "charge": -0.65, "hydrogen_bonds_accepted": 2, "angle_from_the_leaving_atom": 77}]}, {"point": "intermediate 1", "what": "an adduct", "molecules": "GeSi₄H₁₂O₃F⁻ + 3 H₂O", "free_energy_at_25_C_kJ_per_mol": {"ωB97M-V": 24.6, "PBE0-D3(BJ)": 34.3, "r²SCAN-D4": 23.6, "LC-ωPBE-D3(BJ)": 34.8, "ωB97M-V in C-PCM": 21.0}, "energy_without_thermal_terms_by_ωB97M-V_kJ_per_mol": -60.0, "centre": "Si3", "centre's_charge": 1.57, "centre's_neighbours": [{"atoms": "Si3–Ge8", "group": "GeH₃, which leaves", "length_ang": 2.399, "bond_order": 0.85, "charge": 0.12}, {"atoms": "Si3–O2", "group": "O(Si)", "length_ang": 1.676, "bond_order": 0.67, "charge": -1.0, "hydrogen_bonds_accepted": 0, "angle_from_the_leaving_atom": 121}, {"atoms": "Si3–O4", "group": "O(Si)", "length_ang": 1.689, "bond_order": 0.65, "charge": -0.99, "hydrogen_bonds_accepted": 1, "angle_from_the_leaving_atom": 122}, {"atoms": "Si3–O6", "group": "O(Si)", "length_ang": 1.784, "bond_order": 0.5, "charge": -1.01, "hydrogen_bonds_accepted": 1, "angle_from_the_leaving_atom": 93}, {"atoms": "Si3–F9", "group": "F", "length_ang": 1.759, "bond_order": 0.45, "charge": -0.65, "hydrogen_bonds_accepted": 0, "angle_from_the_leaving_atom": 86}]}, {"point": "saddle 2", "what": "Between the two ends of its descents, Si3–Ge8 breaks.", "unstable_mode_per_cm": "88i", "that_mode_mostly_changes": ["Si3–Ge8"], "free_energy_at_25_C_kJ_per_mol": {"ωB97M-V": 41.9, "PBE0-D3(BJ)": 53.3, "r²SCAN-D4": 42.6, "LC-ωPBE-D3(BJ)": 67.0, "ωB97M-V in C-PCM": 38.2}, "energy_without_thermal_terms_by_ωB97M-V_kJ_per_mol": -32.6, "centre": "Si3", "centre's_charge": 1.85, "centre's_neighbours": [{"atoms": "Si3–Ge8", "group": "GeH₃, which leaves", "length_ang": 2.928, "bond_order": 0.33, "charge": -0.25}, {"atoms": "Si3–O2", "group": "O(Si)", "length_ang": 1.631, "bond_order": 0.72, "charge": -1.01, "hydrogen_bonds_accepted": 0, "angle_from_the_leaving_atom": 89}, {"atoms": "Si3–O4", "group": "O(Si)", "length_ang": 1.632, "bond_order": 0.73, "charge": -1.01, "hydrogen_bonds_accepted": 0, "angle_from_the_leaving_atom": 89}, {"atoms": "Si3–O6", "group": "O(Si)", "length_ang": 1.633, "bond_order": 0.71, "charge": -1.0, "hydrogen_bonds_accepted": 0, "angle_from_the_leaving_atom": 76}, {"atoms": "Si3–F9", "group": "F", "length_ang": 1.684, "bond_order": 0.52, "charge": -0.6, "hydrogen_bonds_accepted": 1, "angle_from_the_leaving_atom": 172}]}, {"point": "intermediate 2", "what": "an intermediate with the bond broken and a new group on the centre", "molecules": "Si₄H₉O₃F + GeH₃⁻ + 3 H₂O", "free_energy_at_25_C_kJ_per_mol": {"ωB97M-V": 18.4, "PBE0-D3(BJ)": 31.1, "r²SCAN-D4": 20.5, "LC-ωPBE-D3(BJ)": 45.7, "ωB97M-V in C-PCM": 15.1}, "energy_without_thermal_terms_by_ωB97M-V_kJ_per_mol": -53.1, "centre": "Si3", "centre's_charge": 2.0, "centre's_neighbours": [{"atoms": "Si3–Ge8", "group": "GeH₃, which leaves", "length_ang": 4.129, "bond_order": 0, "charge": -0.39}, {"atoms": "Si3–O2", "group": "O(Si)", "length_ang": 1.618, "bond_order": 0.73, "charge": -1.01, "hydrogen_bonds_accepted": 1, "angle_from_the_leaving_atom": 70}, {"atoms": "Si3–O4", "group": "O(Si)", "length_ang": 1.605, "bond_order": 0.76, "charge": -1.01, "hydrogen_bonds_accepted": 0, "angle_from_the_leaving_atom": 86}, {"atoms": "Si3–O6", "group": "O(Si)", "length_ang": 1.596, "bond_order": 0.76, "charge": -1.01, "hydrogen_bonds_accepted": 0, "angle_from_the_leaving_atom": 66}, {"atoms": "Si3–F9", "group": "F", "length_ang": 1.608, "bond_order": 0.63, "charge": -0.58, "hydrogen_bonds_accepted": 0, "angle_from_the_leaving_atom": 168}]}, {"point": "saddle 3", "what": "Between the two ends of its descents, Si3–O12 forms.", "unstable_mode_per_cm": "127i", "that_mode_mostly_changes": ["Si3–O12"], "free_energy_at_25_C_kJ_per_mol": {"ωB97M-V": 35.3, "PBE0-D3(BJ)": 53.2, "r²SCAN-D4": 36.8, "LC-ωPBE-D3(BJ)": 69.8, "ωB97M-V in C-PCM": 29.0}, "energy_without_thermal_terms_by_ωB97M-V_kJ_per_mol": -40.4, "centre": "Si3", "centre's_charge": 1.95, "centre's_neighbours": [{"atoms": "Si3–Ge8", "group": "GeH₃, which leaves", "length_ang": 4.498, "bond_order": 0, "charge": -0.39}, {"atoms": "Si3–O2", "group": "O(Si)", "length_ang": 1.621, "bond_order": 0.74, "charge": -1.01, "hydrogen_bonds_accepted": 0, "angle_from_the_leaving_atom": 146}, {"atoms": "Si3–O4", "group": "O(Si)", "length_ang": 1.622, "bond_order": 0.73, "charge": -1.01, "hydrogen_bonds_accepted": 0, "angle_from_the_leaving_atom": 61}, {"atoms": "Si3–O6", "group": "O(Si)", "length_ang": 1.623, "bond_order": 0.72, "charge": -1.01, "hydrogen_bonds_accepted": 0, "angle_from_the_leaving_atom": 58}, {"atoms": "Si3–F9", "group": "F", "length_ang": 1.655, "bond_order": 0.56, "charge": -0.61, "hydrogen_bonds_accepted": 0, "angle_from_the_leaving_atom": 115}, {"atoms": "Si3–O12", "group": "OH₂", "length_ang": 2.345, "bond_order": 0.18, "charge": -0.74, "hydrogen_bonds_accepted": 0, "angle_from_the_leaving_atom": 65}]}, {"point": "intermediate 3", "what": "an intermediate with the bond broken and a new group on the centre", "molecules": "Si₄H₁₁O₄F + GeH₃⁻ + 2 H₂O", "free_energy_at_25_C_kJ_per_mol": {"ωB97M-V": 34.5, "PBE0-D3(BJ)": 48.3, "r²SCAN-D4": 28.1, "LC-ωPBE-D3(BJ)": 64.3, "ωB97M-V in C-PCM": 28.2}, "energy_without_thermal_terms_by_ωB97M-V_kJ_per_mol": -49.1, "centre": "Si3", "centre's_charge": 1.9, "centre's_neighbours": [{"atoms": "Si3–Ge8", "group": "GeH₃, which leaves", "length_ang": 4.269, "bond_order": 0, "charge": -0.37}, {"atoms": "Si3–O2", "group": "O(Si)", "length_ang": 1.651, "bond_order": 0.7, "charge": -1.01, "hydrogen_bonds_accepted": 0, "angle_from_the_leaving_atom": 75}, {"atoms": "Si3–O4", "group": "O(Si)", "length_ang": 1.668, "bond_order": 0.67, "charge": -1.0, "hydrogen_bonds_accepted": 1, "angle_from_the_leaving_atom": 61}, {"atoms": "Si3–O6", "group": "O(Si)", "length_ang": 1.65, "bond_order": 0.7, "charge": -1.01, "hydrogen_bonds_accepted": 0, "angle_from_the_leaving_atom": 131}, {"atoms": "Si3–F9", "group": "F", "length_ang": 1.73, "bond_order": 0.48, "charge": -0.61, "hydrogen_bonds_accepted": 0, "angle_from_the_leaving_atom": 136}, {"atoms": "Si3–O10", "group": "OH₂", "length_ang": 1.857, "bond_order": 0.43, "charge": -0.7, "hydrogen_bonds_accepted": 0, "angle_from_the_leaving_atom": 45}]}, {"point": "saddle 4", "what": "Between the two ends of its descents, H26 moves from O10 to Ge8.", "unstable_mode_per_cm": "1120i", "that_mode_mostly_changes": ["O10–H26", "Ge8–H26"], "free_energy_at_25_C_kJ_per_mol": {"ωB97M-V": 36.0, "PBE0-D3(BJ)": 47.3, "r²SCAN-D4": 21.4, "LC-ωPBE-D3(BJ)": 59.0, "ωB97M-V in C-PCM": 27.1}, "energy_without_thermal_terms_by_ωB97M-V_kJ_per_mol": -33.8, "centre": "Si3", "centre's_charge": 1.89, "centre's_neighbours": [{"atoms": "Si3–Ge8", "group": "GeH₃, which leaves", "length_ang": 4.137, "bond_order": 0, "charge": -0.16}, {"atoms": "Si3–O2", "group": "O(Si)", "length_ang": 1.661, "bond_order": 0.69, "charge": -1.01, "hydrogen_bonds_accepted": 0, "angle_from_the_leaving_atom": 72}, {"atoms": "Si3–O4", "group": "O(Si)", "length_ang": 1.679, "bond_order": 0.65, "charge": -1.0, "hydrogen_bonds_accepted": 1, "angle_from_the_leaving_atom": 68}, {"atoms": "Si3–O6", "group": "O(Si)", "length_ang": 1.662, "bond_order": 0.69, "charge": -1.01, "hydrogen_bonds_accepted": 0, "angle_from_the_leaving_atom": 133}, {"atoms": "Si3–F9", "group": "F", "length_ang": 1.76, "bond_order": 0.45, "charge": -0.62, "hydrogen_bonds_accepted": 0, "angle_from_the_leaving_atom": 137}, {"atoms": "Si3–O10", "group": "OH₂", "length_ang": 1.786, "bond_order": 0.5, "charge": -0.78, "hydrogen_bonds_accepted": 0, "angle_from_the_leaving_atom": 44}], "other_changing_bonds": [{"atoms": "Ge8–H26", "length_ang": 1.876, "bond_order": 0.52}, {"atoms": "O10–H26", "length_ang": 1.223, "bond_order": 0.4}]}, {"point": "the products' complex", "molecules": "Si₄H₁₀O₄F⁻ + GeH₄ + 2 H₂O", "free_energy_at_25_C_kJ_per_mol": {"ωB97M-V": -74.0, "PBE0-D3(BJ)": -47.8, "r²SCAN-D4": -70.7, "LC-ωPBE-D3(BJ)": -58.1, "ωB97M-V in C-PCM": -78.1}, "energy_without_thermal_terms_by_ωB97M-V_kJ_per_mol": -151.3, "centre": "Si3", "centre's_charge": 1.88, "centre's_neighbours": [{"atoms": "Si3–Ge8", "group": "GeH₄, which leaves", "length_ang": 4.205, "bond_order": 0, "charge": 0.38}, {"atoms": "Si3–O2", "group": "O(Si)", "length_ang": 1.745, "bond_order": 0.54, "charge": -1.01, "hydrogen_bonds_accepted": 1}, {"atoms": "Si3–O4", "group": "O(Si)", "length_ang": 1.672, "bond_order": 0.66, "charge": -1.01, "hydrogen_bonds_accepted": 0}, {"atoms": "Si3–O6", "group": "O(Si)", "length_ang": 1.667, "bond_order": 0.67, "charge": -1.02, "hydrogen_bonds_accepted": 0}, {"atoms": "Si3–F9", "group": "F", "length_ang": 1.774, "bond_order": 0.45, "charge": -0.64, "hydrogen_bonds_accepted": 0}, {"atoms": "Si3–O12", "group": "OH", "length_ang": 1.686, "bond_order": 0.68, "charge": -0.88, "hydrogen_bonds_accepted": 1}]}], "barrier": {"at_25_C_kJ_per_mol": {"ωB97M-V": 42.7, "PBE0-D3(BJ)": 53.3, "r²SCAN-D4": 42.6, "LC-ωPBE-D3(BJ)": 69.8, "ωB97M-V in C-PCM": 50.9}, "range_over_the_methods_kJ_per_mol": 27.2, "that_range_as_percent_of_ωB97M-V's_barrier": 64, "by_ωB97M-V_it_runs": "from the separate reactants to the reactants' complex", "its_parts_by_ωB97M-V_kJ_per_mol": {"energy_in_a_vacuum": -34.1, "the_continuum": 2.3, "zero_point_energy": 13.0, "thermal_enthalpy": -1.7, "minus_T_times_entropy": 63.2}, "the_same_rise_by_the_structures'_B3LYP-D4_kJ_per_mol": 40.7}, "rates": [{"celsius": 25, "barrier_by_ωB97M-V_kJ_per_mol": 42.7, "log10_of_the_rate_per_second_with_1_mol_per_L_of_etchant": {"ωB97M-V": 5.3, "PBE0-D3(BJ)": 3.5, "r²SCAN-D4": 5.3, "LC-ωPBE-D3(BJ)": 0.6, "ωB97M-V in C-PCM": 3.9}}, {"celsius": 80, "barrier_by_ωB97M-V_kJ_per_mol": 54.0, "log10_of_the_rate_per_second_with_1_mol_per_L_of_etchant": {"ωB97M-V": 4.9, "PBE0-D3(BJ)": 3.2, "r²SCAN-D4": 4.8, "LC-ωPBE-D3(BJ)": 0.8, "ωB97M-V in C-PCM": 3.7}}], "net_reaction": {"about": "That bond's reaction with the neutral reagent, between separate molecules in the continuum with no explicit water, each at 1 mol/L but for water, which is pure. Against eight measured equilibria, ωB97M-V's net reactions are 28 kJ/mol (109%) too favourable for the four in which HF replaces a borate's OH, and 6 (47%) off on average for the rest. Against the NBS tables (Wagman et al., J. Phys. Chem. Ref. Data 11, Suppl. 2, 1982), ωB97M-V in SMD hydrates a lone HF 14 kJ/mol (43%) too weakly, and a water 4 kJ/mol (16%) too strongly, which by itself makes the side with HF too high.", "smiles": "F + [SiH3]O[Si]([GeH3])(O[SiH3])O[SiH3] >> F[Si](O[SiH3])(O[SiH3])O[SiH3] + [GeH4]", "free_energy_at_25_C_kJ_per_mol": {"ωB97M-V": -142.6, "PBE0-D3(BJ)": -125.6, "r²SCAN-D4": -144.2, "LC-ωPBE-D3(BJ)": -130.9, "CCSD(T)": -141.5, "ωB97M-V in C-PCM": -144.8}, "energy_without_thermal_terms_by_ωB97M-V_kJ_per_mol": -134.5}, "other_saddles_or_held_points": {"about": "These are the structures' own B3LYP-D4 energies, with no thermal terms, above the reactants' complex. None is on the paths above.", "list": [{"between": ["the products' complex", "intermediate 2"], "is_a_saddle": true, "energy_kJ_per_mol": 53.6, "changing_bonds_ang": ["Ge–H 1.73", "O–H 1.40"]}]}, "starts_in_the_search": 8465, "doubts": ["Some of these results are doubtful; see the notes after them."], "series": ["Si–GeH₃, with GeH₃ or OSiH₃ on the centre, in which what changes is the number of OSiH₃ groups on the centre", "Si(OSiH₃)₃–GeH₃ with each etchant"], "structures_ang": {"the separate cluster": ["Si -0.483 2.704 -0.866", "O 0.263 1.235 -0.905", "Si 0.215 -0.350 -0.514", "Ge 0.981 -1.669 -2.326", "O 1.154 -0.593 0.800", "Si 1.936 0.060 2.096", "O -1.324 -0.743 -0.133", "Si -2.411 -1.137 1.043", "H -0.449 3.286 -2.228", "H -1.888 2.546 -0.420", "H 0.243 3.590 0.074", "H 2.423 -1.278 -2.706", "H 0.963 -3.164 -1.949", "H 0.078 -1.466 -3.559", "H 1.180 -0.258 3.330", "H 2.036 1.531 1.937", "H 3.291 -0.533 2.173", "H -3.071 -2.410 0.670", "H -1.714 -1.292 2.342", "H -3.423 -0.060 1.142"], "the reactants' complex": ["Si 2.289 0.494 1.531", "O 0.969 0.431 0.528", "Si -0.673 0.467 0.556", "O -1.155 1.957 1.008", "Si -0.925 3.587 1.093", "O -1.175 0.204 -0.983", "Si -1.462 1.084 -2.364", "Ge -1.586 -1.159 2.021", "F 1.353 -2.834 -1.896", "O -1.234 -2.683 -1.632", "O 1.874 -3.015 0.642", "O 1.908 -0.308 -2.214", "H 2.483 1.891 1.985", "H 2.065 -0.380 2.705", "H 3.464 0.044 0.758", "H 0.525 3.892 1.063", "H -1.595 4.231 -0.061", "H -1.520 4.073 2.358", "H -1.314 0.173 -3.518", "H -2.841 1.622 -2.313", "H -0.496 2.204 -2.450", "H -3.106 -1.269 1.800", "H -1.325 -0.742 3.481", "H -0.951 -2.542 1.785", "H -1.356 -1.750 -1.389", "H -0.248 -2.765 -1.752", "H 1.053 -2.752 1.083", "H 1.670 -2.946 -0.333", "H 1.607 0.069 -1.371", "H 1.703 -1.279 -2.121"], "saddle 1": ["Si 2.757 0.109 -0.997", "O 1.759 -0.889 -0.140", "Si 0.185 -0.882 0.346", "O 0.131 -2.377 1.122", "Si 1.129 -3.666 1.303", "O -0.883 -1.143 -0.886", "Si -1.874 -2.381 -1.327", "Ge -0.513 0.574 2.079", "F 0.297 1.180 -0.632", "O -2.015 1.785 -1.681", "O -1.818 4.286 -0.404", "O 0.837 3.583 0.242", "H 4.040 -0.637 -1.093", "H 2.282 0.354 -2.377", "H 3.034 1.381 -0.295", "H 2.333 -3.303 2.093", "H 1.568 -4.203 -0.010", "H 0.381 -4.722 2.027", "H -2.876 -2.658 -0.269", "H -2.572 -1.965 -2.566", "H -1.098 -3.617 -1.595", "H 0.628 1.528 2.496", "H -0.937 -0.197 3.355", "H -1.713 1.446 1.656", "H -1.147 1.487 -1.297", "H -2.673 1.186 -1.297", "H -2.015 3.440 -0.867", "H 0.681 2.651 -0.071", "H 0.979 3.493 1.196", "H -0.890 4.157 -0.109"], "intermediate 1": ["Si -0.865 -3.242 1.830", "O -0.656 -2.138 0.630", "Si 0.059 -0.626 0.527", "O -0.934 0.701 0.855", "Si -2.222 1.308 0.013", "O -0.336 -0.529 -1.210", "Si -0.843 -1.706 -2.233", "Ge 2.413 -0.389 0.133", "F 0.470 -0.680 2.237", "O 0.508 2.657 2.194", "O 0.813 1.687 -2.334", "O 1.050 3.706 -0.390", "H -1.697 -2.704 2.935", "H -1.571 -4.400 1.228", "H 0.431 -3.710 2.379", "H -2.909 2.242 0.939", "H -1.815 2.060 -1.194", "H -3.168 0.232 -0.368", "H -2.223 -2.169 -1.941", "H 0.063 -2.884 -2.228", "H -0.836 -1.127 -3.603", "H 2.852 -0.458 -1.352", "H 2.966 0.952 0.680", "H 3.221 -1.491 0.868", "H -0.017 1.900 1.852", "H 1.307 2.254 2.566", "H 1.713 1.391 -2.539", "H 0.374 0.884 -1.958", "H 0.959 2.955 -1.018", "H 0.898 3.324 0.500"], "saddle 2": ["Si -2.046 -1.241 -0.856", "O -1.292 0.113 -0.295", "Si 0.052 1.016 -0.488", "O 0.176 1.948 -1.822", "Si 0.202 1.808 -3.467", "O 1.396 0.664 0.368", "Si 2.140 1.019 1.797", "Ge 1.262 -1.185 -1.992", "F -0.471 2.261 0.519", "O 1.033 -2.376 1.782", "O -1.928 1.374 2.717", "O -1.287 -1.305 2.850", "H -1.297 -2.470 -0.515", "H -3.367 -1.277 -0.184", "H -2.248 -1.170 -2.321", "H -0.851 0.883 -3.943", "H 1.525 1.354 -3.951", "H -0.067 3.168 -3.992", "H 3.333 0.150 1.904", "H 1.233 0.776 2.942", "H 2.566 2.440 1.807", "H 0.935 -2.080 -3.267", "H 1.584 -2.378 -0.988", "H 2.766 -0.829 -2.357", "H -1.595 1.831 3.504", "H 0.198 -1.942 2.072", "H -2.094 -1.775 2.594", "H -1.439 1.772 1.971", "H 1.097 -2.204 0.827", "H -1.516 -0.346 2.783"], "intermediate 2": ["Si -0.354 1.864 2.183", "O -0.933 1.263 0.742", "Si -1.640 -0.029 0.071", "O -2.061 -1.124 1.166", "Si -1.774 -2.489 2.056", "O -0.769 -0.621 -1.128", "Si 0.138 -1.615 -2.077", "Ge 2.251 -0.916 1.129", "F -3.006 0.516 -0.577", "O 2.726 1.415 -1.299", "O 0.277 2.624 -1.597", "O -1.082 1.455 -3.705", "H -0.980 3.191 2.383", "H -0.724 0.953 3.287", "H 1.113 2.008 2.083", "H -0.848 -3.383 1.327", "H -3.081 -3.161 2.243", "H -1.213 -2.114 3.371", "H 1.274 -0.855 -2.636", "H -0.724 -2.111 -3.176", "H 0.623 -2.759 -1.273", "H 0.771 -1.016 1.729", "H 2.925 -0.614 2.554", "H 2.511 -2.496 1.202", "H 3.364 2.025 -0.897", "H 2.612 0.694 -0.618", "H 1.167 2.201 -1.502", "H -0.200 2.342 -0.798", "H -0.600 1.851 -2.939", "H -1.763 0.897 -3.302"], "saddle 3": ["Si 2.593 -0.174 2.764", "O 1.455 -1.162 2.088", "Si 0.287 -1.161 0.964", "O -1.103 -0.411 1.334", "Si -2.716 -0.704 1.493", "O 0.746 -1.193 -0.592", "Si 0.818 -2.211 -1.887", "Ge -1.862 1.190 -2.211", "F -0.206 -2.732 1.128", "O 1.851 1.649 -1.827", "O -1.139 2.836 0.661", "O 0.990 1.065 0.744", "H 3.571 0.300 1.760", "H 1.975 0.966 3.477", "H 3.306 -1.019 3.754", "H -3.406 0.603 1.559", "H -3.220 -1.487 0.341", "H -2.965 -1.458 2.746", "H 1.168 -1.406 -3.076", "H -0.481 -2.890 -2.097", "H 1.870 -3.232 -1.653", "H -1.997 -0.403 -2.193", "H -2.783 1.378 -3.511", "H -0.498 1.162 -3.073", "H 2.478 1.002 -2.186", "H 1.019 1.481 -2.315", "H -1.496 2.426 -0.174", "H 1.355 1.229 -0.158", "H 0.221 1.679 0.815", "H -1.830 2.679 1.323"], "intermediate 3": ["Si -2.550 2.459 -0.748", "O -1.852 1.069 -0.201", "Si -0.632 0.088 -0.726", "O 0.914 0.409 -0.190", "Si 1.989 1.586 -0.658", "O -0.889 -1.270 -1.628", "Si -0.803 -1.637 -3.233", "Ge 0.033 0.561 3.464", "F -0.392 1.056 -2.140", "O -0.957 -0.962 0.770", "O 0.375 -3.224 0.951", "O 2.349 -1.413 1.445", "H -3.592 2.831 0.238", "H -1.559 3.557 -0.844", "H -3.187 2.252 -2.071", "H 1.350 2.921 -0.637", "H 3.088 1.551 0.335", "H 2.541 1.307 -2.003", "H 0.547 -1.351 -3.775", "H -1.077 -3.089 -3.354", "H -1.817 -0.886 -4.010", "H -0.424 0.783 4.978", "H 1.477 -0.030 3.846", "H 0.561 2.054 3.246", "H -0.500 -1.861 0.799", "H -0.763 -0.502 1.665", "H 1.847 -0.778 0.889", "H 1.213 -2.733 1.146", "H 0.522 -3.655 0.096", "H 2.187 -1.094 2.351"], "saddle 4": ["Si -2.027 2.773 -0.926", "O -1.627 1.342 -0.218", "Si -0.602 0.098 -0.616", "O 1.011 0.226 -0.166", "Si 2.243 1.082 -0.875", "O -1.077 -1.254 -1.458", "Si -1.056 -1.665 -3.054", "Ge -0.171 0.913 3.417", "F -0.223 0.906 -2.133", "O -1.045 -0.698 0.920", "O -0.067 -3.202 1.359", "O 2.127 -1.620 1.642", "H -2.693 2.569 -2.236", "H -2.978 3.449 -0.011", "H -0.841 3.645 -1.108", "H 1.902 2.517 -1.006", "H 3.401 0.945 0.041", "H 2.617 0.524 -2.196", "H 0.317 -1.619 -3.612", "H -1.556 -3.059 -3.138", "H -1.945 -0.792 -3.857", "H -1.137 2.000 4.036", "H 0.265 0.180 4.747", "H 1.109 1.814 3.198", "H -0.741 -1.636 1.036", "H -0.727 -0.089 1.932", "H 0.830 -2.799 1.468", "H 1.739 -0.941 1.045", "H -0.011 -3.731 0.549", "H 2.961 -1.878 1.221"], "the products' complex": ["Si 0.383 -2.713 0.107", "O -0.461 -1.320 0.267", "Si 0.045 0.214 0.926", "O 1.640 -0.092 0.525", "Si 3.057 0.706 0.752", "O -0.940 1.037 -0.138", "Si -1.274 2.627 -0.375", "Ge 1.408 0.317 -3.051", "F 0.549 1.764 1.628", "O -3.187 -1.182 2.426", "O -3.081 -1.414 -0.415", "O -0.551 -0.224 2.441", "H 1.144 -3.052 1.338", "H -0.601 -3.799 -0.144", "H 1.330 -2.686 -1.036", "H 4.126 -0.145 0.173", "H 3.077 2.018 0.061", "H 3.351 0.909 2.193", "H -2.207 2.699 -1.528", "H -0.066 3.421 -0.704", "H -1.944 3.231 0.805", "H 1.545 0.532 -4.570", "H 1.306 1.683 -2.356", "H 2.648 -0.432 -2.535", "H -3.321 -0.574 -0.835", "H -2.259 -0.864 2.492", "H -3.316 -1.284 1.460", "H -2.108 -1.340 -0.245", "H 0.145 -0.510 -2.768", "H -0.436 0.471 3.105"]}, "notes_on_the_results": {"doubts": ["The highest point of the climb is the reactants' complex, and no saddle, so the barrier is only a rough one."]}, "run_times": ["search by a learned potential (OrbMol-v2) plus a model of solvation (30 atoms): 779 s on 32 vCPUs (AMD EPYC).", "convergence of saddles, with the descents to their ends, by B3LYP-D4 in C-PCM water, in PySCF, 5 runs (30 atoms): 606 to 1,315 s each on 16 vCPUs (AMD EPYC, Intel Xeon).", "relaxation of the lowest candidates by B3LYP-D4 in C-PCM water, in PySCF, 5 runs (30 atoms): 349 to 711 s each on 16 vCPUs (AMD EPYC, Intel Xeon).", "vibrations by B3LYP-D4 in C-PCM water, in PySCF, 9 runs (30 atoms): 820 to 1,391 s each on 32 vCPUs (AMD EPYC, Intel Xeon).", "def2-TZVPD single points in PySCF, in four functionals in SMD water, and in ωB97M-V also in C-PCM and a vacuum, 10 runs (30 atoms): 628 to 1,541 s each on 8 vCPUs (AMD EPYC, Intel Xeon).", "search by a learned potential (OrbMol-v2) plus a model of solvation, 3 runs (10 to 20 atoms): 170 to 200 s each on 16 vCPUs (AMD EPYC, Intel Xeon).", "relaxation of the lowest candidates by B3LYP-D4 in C-PCM water, in PySCF, 2 runs (17 to 20 atoms): 213 to 370 s each on 8 vCPUs (AMD EPYC).", "vibrations by B3LYP-D4 in C-PCM water, in PySCF, 2 runs (17 to 20 atoms): 227 to 581 s each on 16 vCPUs (AMD EPYC).", "relaxation of the lowest candidates by B3LYP-D4 in C-PCM water, in PySCF, 3 runs (2 to 10 atoms): 12 to 149 s each on 4 vCPUs (AMD EPYC, Intel Xeon).", "vibrations by B3LYP-D4 in C-PCM water, in PySCF, 3 runs (2 to 10 atoms): 7 to 75 s each on 4 vCPUs (AMD EPYC, Intel Xeon).", "search by a learned potential (OrbMol-v2) plus a model of solvation, 2 runs (2 to 5 atoms): 11 to 15 s each on 4 vCPUs (AMD EPYC).", "def2-TZVPD single points in PySCF, in four functionals in SMD water, and in ωB97M-V also in C-PCM and a vacuum, 5 runs (2 to 20 atoms): 11 to 471 s each on 4 vCPUs (AMD EPYC, Intel Xeon)."]}